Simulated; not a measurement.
{"subject": "A step of wet etching: the In–O bond of InCl₂(H₂O)–OIn(OH)₂(H₂O), attacked in water by H₃PO₄, with 3 further water molecules", "context": "The cluster is a free molecule that stands for one site of In₂O₃, with no lattice to hold it. A metal starts with at most four neighbours here, fewer than it has in many solids, and so may react far more easily than its film. Its levels include its uptake of water, which is taken to be fast, so they aren't like for like with a nonmetal's. It can take up only the case's own few waters, which it shares with any second metal, so it may still have too few. The etchant is met in hot phosphoric acid. Clusters and etchants are crossed systematically, so this needn't be a workable etch, and one step's rate isn't a film's etch rate.", "cluster_smiles": "[OH][In]([OH])(<-[OH2])[O:2][In:1](<-[OH2])([Cl])[Cl]", "etchant_smiles": "[OH:3]P(O)(O)=O", "numbered_atoms": "1 is the centre, 2 leaves it, and 3 or an atom like it attacks. Protons on N, O, S and halogens are free to move, so the names are of the starting forms.", "total_charge": 0, "method": {"search": "A learned potential (OrbMol-v2), with a correction for the solvent that we fitted to DFT, searched at random for the complexes, intermediates and saddles, with protons passing directly or by way of the other molecules. It kept only paths on which the named etchant breaks the named bond, though a water may bind the centre too, and which leave the cluster's other bonds whole. So an attack by another of the molecules, on another bond or on a capping group may be faster. It also left out structures with a further bridge to a metal, which can be much lower. Most of that search ran on a quicker network that we taught to copy the potential, which then refined the lowest. A second search tried more of the waters on each metal, and other ways of sharing them and their protons, at the minima and saddles of the likelier paths, and a third did so again at those that then seemed to decide the barrier. DFT converged those that seemed clearly lower, and ωB97M-V chose among them. B3LYP-D4 binds each of a metal's ligands about 10 kJ/mol more weakly than ωB97M-V. That, and its liking for H₃O⁺, were then allowed for in choosing those forms, the paths and the side wells. All structures are closed shells, so no path by way of radicals, or of the solid's own electrons and holes, was searched.", "structures_and_vibrations": "B3LYP-D4 in PySCF, in a C-PCM continuum of water with SMD's radii (but at least 2 Å for metals), then converged the lowest candidates, followed each saddle downhill to both its ends by relaxations in short steps, and gave the vibrations, by differences of its forces. Its basis is def2-SVP on H to F, and def2-TZVP on heavier atoms without the main groups' f functions, with diffuse functions on N, chalcogens and halogens. Every structure, vibration and energy here is from DFT or beyond. ", "energies": "Final energies are single points by PySCF, in the def2-TZVPD basis with density fitting, in SMD's continuum of water at 25 °C, with SMD18's radii for Br and I and at least 2 Å for each metal. Elements past Kr have def2's scalar-relativistic core potentials, and there is no other relativity, no spin–orbit coupling and no counterpoise correction. The second continuum is C-PCM, with 1.2 times the van der Waals radii (1.32 Å for H, and at least 2.4 Å for metals) and no surface tensions. The values in a vacuum are on the same structures. There most ions with two or more negative charges don't bind their last electrons, which only the basis holds in. CCSD(T) is a composite estimate of its basis limit in a vacuum, with ωB97M-V's solvation energy added: Hartree–Fock in quadruple zeta, MP2's correlation extrapolated from triple and quadruple zeta (both by PySCF), and Psi4's DLPNO-CCSD(T) less its local MP2 in triple zeta, with its normal cut-offs, but for a tight one on pairs and looser ones on triples. The bases are jun-cc-pV(n+d)Z for H, B to F and Al to Cl, cc-pwCVnZ for the d block, and aug-cc-pwCVnZ less its highest diffuse shell for the heavier p block, with core potentials from Cu on. The d block's outer cores and the heavier p block's d shells are correlated, and other cores are frozen. On 14 small reactions of ours, the local approximation was 0.014 eV (0.6% of their mean size) from canonical CCSD(T) on average, and at most 0.04 eV (3%), and bound every complex a little too weakly.", "charges_and_bond_orders": "Charges, Wiberg's bond orders (both in intrinsic atomic orbitals) and frontier levels are ωB97M-V's in SMD. Atoms are numbered by their lines in that point's own structure, and angles are in degrees.", "free_energies": "A free energy adds to each method's energy the zero-point and thermal terms of a rigid rotor and harmonic oscillator, with Grimme's free-rotor entropy for soft modes, at 1 mol/L. Each state is the lowest arrangement that was found for it, with no symmetry number or entropy of conformers, so values are for one bond. Changes of conformer and of hydrogen bonds, the moves of protons away from an intermediate's centre or within the reactants' and products' complexes, and a metal's uptake of water are all taken to be fast.", "barriers_and_rates": "The barrier is the largest rise in free energy along the path, from the separate reactants, their complex, or any intermediate that is reached before that rise's top. B3LYP-D4, with estimated thermal terms, judges which minima off the path are so reached. But where such a minimum seemed deep enough to raise the barrier, and its way in lay within about 30 kJ/mol of that top, ωB97M-V at 25 °C settles it for all methods. Every method's barrier is along the path that is lowest by ωB97M-V, which needn't be its own lowest. Rates are Eyring's, with no tunnelling or recrossing. The continuum is that of pure water at 25 °C at every temperature, which is a rough stand-in for a hot or concentrated bath, and its own entropy is counted in the energy. Bringing molecules together costs a gas's entropy here, so a barrier from the separate reactants probably grows too fast with temperature, by roughly 15 kJ/mol in 100 K, and these rates give no reliable activation energy."}, "known_errors": "These calculations missed their check against measurements, in every method. On 31 measured rates of molecules in water, ωB97M-V's barriers are 13 kJ/mol (17%) off on average, which is over a hundredfold in rate. It orders 49 of 53 clearly different pairs of molecules' rates rightly, but its differences are about as far off as the measured ones are large. Against 19 etch rates of Si, Ge and their compounds, each taken as one site's barrier, it's 27 kJ/mol (30%) off, and orders only 16 of 21 clear pairs rightly, so it doesn't predict selectivities. Its 22 activation energies are 30 kJ/mol (51%) too low on average. No molecule tested an oxidation, fluoride's attack on Si, or any bond of Si or Ge but Si–O, and nothing tested HfO₂, ZrO₂, a low-k film or any III–V compound but AlN. For metals, ωB97M-V's barriers are 15 kJ/mol (29%) too low on average for eight exchanges on dissolved Al and Ga. Against nine etch rates of metals' oxides they are 44 (54%) too low, and order only 8 of 14 clear pairs rightly. In our own tests, three new searches in place of the one, with an earlier and less thorough way of following them up, moved 102 barriers by 4 kJ/mol (6%) on average, 13 of them by over 10, and by at most 26. Converging and vibrating the structures again in a triple-zeta basis on every atom moved 21 smaller cases' barriers by 1.2 kJ/mol (1.4%) on average, and by at most 4. The forces leave out the grid's response. Adding it, on a finer grid, moved 34 structures' free energies by 0.3 kJ/mol on average (0.4% of a typical barrier), and by at most 3.", "separate_reactants": {"about": "The zero of every level is the cluster alone at 1 mol/L, and the etchant together with its waters at 1 mol/L, each in the continuum. The cluster's form has OH(In) and OH(In)(In) in place of the named form's O(In)(In) and OH₂(In), since none was found that is clearly lower by ωB97M-V. Its metal has taken up no more water there, so the other levels include any that it then binds.", "cluster": {"centre": "In6", "centre's_charge": 1.39, "centre's_neighbours": [{"atoms": "In6–O5", "group": "OH(In), which leaves", "length_ang": 2.118, "bond_order": 0.41, "charge": -0.9, "hydrogen_bonds_accepted": 0}, {"atoms": "In6–O7", "group": "OH", "length_ang": 2.068, "bond_order": 0.52, "charge": -0.9, "hydrogen_bonds_accepted": 1, "angle_from_the_leaving_atom": 98}, {"atoms": "In6–Cl8", "group": "Cl", "length_ang": 2.393, "bond_order": 0.75, "charge": -0.5, "hydrogen_bonds_accepted": 0, "angle_from_the_leaving_atom": 107}, {"atoms": "In6–Cl9", "group": "Cl", "length_ang": 2.396, "bond_order": 0.74, "charge": -0.5, "hydrogen_bonds_accepted": 0, "angle_from_the_leaving_atom": 109}], "highest_filled_eV": -10.834, "lowest_empty_eV": -0.277, "imaginary_modes_counted_as_real_per_cm": ["16i"]}, "etchant_with_its_waters": {"molecules": "H₃PO₄ + 3 H₂O", "highest_filled_eV": -11.023, "imaginary_modes_counted_as_real_per_cm": ["14i"]}}, "mechanism": "binding first: the metal takes a new group, beside its waters or in place of one, and the bond breaks afterwards", "lowest_path_found": [{"point": "the reactants' complex", "molecules": "In₂H₁₁O₇Cl₂⁺ + H₂PO₄⁻ + H₂O", "free_energy_at_25_C_kJ_per_mol": {"ωB97M-V": -54.6, "PBE0-D3(BJ)": -50.6, "r²SCAN-D4": -64.6, "LC-ωPBE-D3(BJ)": -51.3, "ωB97M-V in C-PCM": -43.2}, "energy_without_thermal_terms_by_ωB97M-V_kJ_per_mol": -149.7, "centre": "In6", "centre's_charge": 1.34, "centre's_neighbours": [{"atoms": "In6–O5", "group": "OH(In), which leaves", "length_ang": 2.131, "bond_order": 0.4, "charge": -0.87, "hydrogen_bonds_accepted": 1}, {"atoms": "In6–O7", "group": "OH₂", "length_ang": 2.265, "bond_order": 0.29, "charge": -0.74, "hydrogen_bonds_accepted": 0, "angle_from_the_leaving_atom": 83}, {"atoms": "In6–Cl8", "group": "Cl", "length_ang": 2.393, "bond_order": 0.76, "charge": -0.49, "hydrogen_bonds_accepted": 0, "angle_from_the_leaving_atom": 119}, {"atoms": "In6–Cl9", "group": "Cl", "length_ang": 2.435, "bond_order": 0.68, "charge": -0.51, "hydrogen_bonds_accepted": 1, "angle_from_the_leaving_atom": 122}, {"atoms": "In6–O15", "group": "OH₂", "length_ang": 2.239, "bond_order": 0.3, "charge": -0.74, "hydrogen_bonds_accepted": 0, "angle_from_the_leaving_atom": 85}]}, {"point": "saddle 1", "what": "Between the two ends of its descents, In6–O14 forms and H31 moves from O13 to O17.", "unstable_mode_per_cm": "41i", "that_mode_mostly_changes": ["In6–O14"], "free_energy_at_25_C_kJ_per_mol": {"ωB97M-V": -73.1, "PBE0-D3(BJ)": -59.0, "r²SCAN-D4": -85.5, "LC-ωPBE-D3(BJ)": -67.3, "ωB97M-V in C-PCM": -93.5}, "energy_without_thermal_terms_by_ωB97M-V_kJ_per_mol": -152.1, "note": "By ωB97M-V, with the thermal terms, it lies under a neighbouring minimum, and so is no barrier from that side.", "centre": "In6", "centre's_charge": 1.32, "centre's_neighbours": [{"atoms": "In6–O5", "group": "OH(In), which leaves", "length_ang": 2.116, "bond_order": 0.43, "charge": -0.89, "hydrogen_bonds_accepted": 0}, {"atoms": "In6–O7", "group": "OH₂", "length_ang": 2.228, "bond_order": 0.31, "charge": -0.75, "hydrogen_bonds_accepted": 0, "angle_from_the_leaving_atom": 90}, {"atoms": "In6–Cl8", "group": "Cl", "length_ang": 2.435, "bond_order": 0.68, "charge": -0.54, "hydrogen_bonds_accepted": 0, "angle_from_the_leaving_atom": 103}, {"atoms": "In6–Cl9", "group": "Cl", "length_ang": 2.432, "bond_order": 0.69, "charge": -0.53, "hydrogen_bonds_accepted": 0, "angle_from_the_leaving_atom": 148}, {"atoms": "In6–O14", "group": "O(P)", "length_ang": 3.229, "bond_order": 0.07, "charge": -1.04, "hydrogen_bonds_accepted": 1, "angle_from_the_leaving_atom": 70}, {"atoms": "In6–O15", "group": "OH₂", "length_ang": 2.259, "bond_order": 0.29, "charge": -0.75, "hydrogen_bonds_accepted": 0, "angle_from_the_leaving_atom": 86}], "other_changing_bonds": [{"atoms": "O13–H31", "length_ang": 1.059, "bond_order": 0.6}, {"atoms": "O17–H31", "length_ang": 1.44, "bond_order": 0.24}]}, {"point": "intermediate 1", "what": "an intermediate with the bond whole, and a new group other than water on the metal", "molecules": "In₂H₁₅PO₁₂Cl₂", "free_energy_at_25_C_kJ_per_mol": {"ωB97M-V": -100.0, "PBE0-D3(BJ)": -77.8, "r²SCAN-D4": -108.2, "LC-ωPBE-D3(BJ)": -90.3, "ωB97M-V in C-PCM": -114.0}, "energy_without_thermal_terms_by_ωB97M-V_kJ_per_mol": -187.2, "centre": "In6", "centre's_charge": 1.31, "centre's_neighbours": [{"atoms": "In6–O5", "group": "OH(In), which leaves", "length_ang": 2.194, "bond_order": 0.34, "charge": -0.9, "hydrogen_bonds_accepted": 0}, {"atoms": "In6–O7", "group": "OH₂", "length_ang": 2.255, "bond_order": 0.29, "charge": -0.75, "hydrogen_bonds_accepted": 0, "angle_from_the_leaving_atom": 89}, {"atoms": "In6–Cl8", "group": "Cl", "length_ang": 2.479, "bond_order": 0.64, "charge": -0.57, "hydrogen_bonds_accepted": 0, "angle_from_the_leaving_atom": 172}, {"atoms": "In6–Cl9", "group": "Cl", "length_ang": 2.494, "bond_order": 0.61, "charge": -0.58, "hydrogen_bonds_accepted": 0, "angle_from_the_leaving_atom": 91}, {"atoms": "In6–O14", "group": "O(P)", "length_ang": 2.228, "bond_order": 0.32, "charge": -1.0, "hydrogen_bonds_accepted": 1, "angle_from_the_leaving_atom": 83}, {"atoms": "In6–O15", "group": "OH₂", "length_ang": 2.278, "bond_order": 0.28, "charge": -0.75, "hydrogen_bonds_accepted": 0, "angle_from_the_leaving_atom": 88}]}, {"point": "saddle 2", "what": "Between the two ends of its descents, In6–O5 breaks and H26 moves from O13 to O5.", "unstable_mode_per_cm": "537i", "that_mode_mostly_changes": ["O13–H26", "O5–H26"], "free_energy_at_25_C_kJ_per_mol": {"ωB97M-V": -63.9, "PBE0-D3(BJ)": -54.5, "r²SCAN-D4": -76.8, "LC-ωPBE-D3(BJ)": -57.9, "ωB97M-V in C-PCM": -71.8}, "energy_without_thermal_terms_by_ωB97M-V_kJ_per_mol": -151.1, "centre": "In6", "centre's_charge": 1.3, "centre's_neighbours": [{"atoms": "In6–O5", "group": "OH₂(In), which leaves", "length_ang": 2.565, "bond_order": 0.16, "charge": -0.76, "hydrogen_bonds_accepted": 0}, {"atoms": "In6–O7", "group": "OH₂", "length_ang": 2.23, "bond_order": 0.32, "charge": -0.75, "hydrogen_bonds_accepted": 0, "angle_from_the_leaving_atom": 82}, {"atoms": "In6–Cl8", "group": "Cl", "length_ang": 2.477, "bond_order": 0.62, "charge": -0.54, "hydrogen_bonds_accepted": 1, "angle_from_the_leaving_atom": 81}, {"atoms": "In6–Cl9", "group": "Cl", "length_ang": 2.441, "bond_order": 0.68, "charge": -0.54, "hydrogen_bonds_accepted": 0, "angle_from_the_leaving_atom": 179}, {"atoms": "In6–O14", "group": "O(P)", "length_ang": 2.158, "bond_order": 0.4, "charge": -1.03, "hydrogen_bonds_accepted": 0, "angle_from_the_leaving_atom": 82}, {"atoms": "In6–O15", "group": "OH₂", "length_ang": 2.247, "bond_order": 0.3, "charge": -0.75, "hydrogen_bonds_accepted": 0, "angle_from_the_leaving_atom": 85}], "other_changing_bonds": [{"atoms": "O5–H26", "length_ang": 1.16, "bond_order": 0.46}, {"atoms": "O13–H26", "length_ang": 1.27, "bond_order": 0.37}]}, {"point": "the products' complex", "molecules": "InH₄PO₆Cl₂²⁻ + InH₁₁O₆²⁺", "free_energy_at_25_C_kJ_per_mol": {"ωB97M-V": -79.4, "PBE0-D3(BJ)": -66.9, "r²SCAN-D4": -90.0, "LC-ωPBE-D3(BJ)": -71.9, "ωB97M-V in C-PCM": -91.2}, "energy_without_thermal_terms_by_ωB97M-V_kJ_per_mol": -172.1, "centre": "In6", "centre's_charge": 1.34, "centre's_neighbours": [{"atoms": "In6–O5", "group": "OH₂(In), which leaves", "length_ang": 3.642, "bond_order": 0, "charge": -0.75, "hydrogen_bonds_accepted": 0}, {"atoms": "In6–O7", "group": "OH", "length_ang": 2.1, "bond_order": 0.46, "charge": -0.88, "hydrogen_bonds_accepted": 2}, {"atoms": "In6–Cl8", "group": "Cl", "length_ang": 2.504, "bond_order": 0.58, "charge": -0.54, "hydrogen_bonds_accepted": 1}, {"atoms": "In6–Cl9", "group": "Cl", "length_ang": 2.411, "bond_order": 0.73, "charge": -0.51, "hydrogen_bonds_accepted": 0}, {"atoms": "In6–O14", "group": "O(P)", "length_ang": 2.115, "bond_order": 0.43, "charge": -1.03, "hydrogen_bonds_accepted": 0}, {"atoms": "In6–O15", "group": "OH₂", "length_ang": 2.335, "bond_order": 0.24, "charge": -0.74, "hydrogen_bonds_accepted": 0}]}], "barrier": {"at_25_C_kJ_per_mol": {"ωB97M-V": 36.1, "PBE0-D3(BJ)": 23.3, "r²SCAN-D4": 31.5, "LC-ωPBE-D3(BJ)": 32.4, "ωB97M-V in C-PCM": 42.2}, "range_over_the_methods_kJ_per_mol": 18.9, "that_range_as_percent_of_ωB97M-V's_barrier": 52, "by_ωB97M-V_it_runs": "from intermediate 1 to saddle 2", "its_parts_by_ωB97M-V_kJ_per_mol": {"energy_in_a_vacuum": -82.7, "the_continuum": 118.8, "zero_point_energy": -4.5, "thermal_enthalpy": -3.9, "minus_T_times_entropy": 8.4}, "the_same_rise_by_the_structures'_B3LYP-D4_kJ_per_mol": 25.1}, "rates": [{"celsius": 25, "barrier_by_ωB97M-V_kJ_per_mol": 36.1, "log10_of_the_rate_per_second_with_1_mol_per_L_of_etchant": {"ωB97M-V": 6.5, "PBE0-D3(BJ)": 8.7, "r²SCAN-D4": 7.3, "LC-ωPBE-D3(BJ)": 7.1, "ωB97M-V in C-PCM": 5.4}}, {"celsius": 80, "barrier_by_ωB97M-V_kJ_per_mol": 37.3, "log10_of_the_rate_per_second_with_1_mol_per_L_of_etchant": {"ωB97M-V": 7.3, "PBE0-D3(BJ)": 9.2, "r²SCAN-D4": 8.0, "LC-ωPBE-D3(BJ)": 7.9, "ωB97M-V in C-PCM": 6.4}}, {"celsius": 160, "barrier_by_ωB97M-V_kJ_per_mol": 39.2, "log10_of_the_rate_per_second_with_1_mol_per_L_of_etchant": {"ωB97M-V": 8.2, "PBE0-D3(BJ)": 9.8, "r²SCAN-D4": 8.8, "LC-ωPBE-D3(BJ)": 8.7, "ωB97M-V in C-PCM": 7.5}}], "net_reaction": {"about": "That bond's reaction with the neutral reagent, between separate molecules in the continuum with no explicit water, each at 1 mol/L but for water, which is pure. The form of [OH][In]([OH])(<-[OH2])[O][In](<-[OH2])([Cl])[Cl] that is used has OH(In) and OH(In)(In) in place of the named form's O(In)(In) and OH₂(In), since none was found that is clearly lower by ωB97M-V. Against eight measured equilibria, ωB97M-V's net reactions are 28 kJ/mol (109%) too favourable for the four in which HF replaces a borate's OH, and 6 (47%) off on average for the rest.", "smiles": "O=P(O)(O)O + [OH][In]([OH])(<-[OH2])[O][In](<-[OH2])([Cl])[Cl] >> O=P(O)(O)[O][In](<-[OH2])([Cl])[Cl] + [OH][In]([OH])([OH])<-[OH2]", "free_energy_at_25_C_kJ_per_mol": {"ωB97M-V": 1.4, "PBE0-D3(BJ)": 4.1, "r²SCAN-D4": 5.5, "LC-ωPBE-D3(BJ)": 3.1, "CCSD(T)": 0.6, "ωB97M-V in C-PCM": 4.7}, "energy_without_thermal_terms_by_ωB97M-V_kJ_per_mol": 7.6}, "other_saddles_or_held_points": {"about": "These are the structures' own B3LYP-D4 energies, with no thermal terms, above the reactants' complex. None is on the paths above.", "list": [{"between": ["intermediate 1", "an intermediate with the bond whole, and a new group other than water on the metal"], "is_a_saddle": true, "energy_kJ_per_mol": 16.6, "changing_bonds_ang": ["O–In 2.46", "O–H 1.15", "O–H 1.28"]}, {"between": ["intermediate 1", "an intermediate with the bond whole, and a new group other than water on the metal"], "is_a_saddle": true, "energy_kJ_per_mol": 20.0, "changing_bonds_ang": ["O–H 1.53", "O–H 1.24", "O–H 1.18", "O–H 1.03"]}, {"between": ["the reactants' complex", "an intermediate with the bond whole, and a new group other than water on the metal"], "is_a_saddle": true, "energy_kJ_per_mol": 23.4, "changing_bonds_ang": ["In–O 3.17"]}, {"between": ["the products' complex", "an intermediate with the bond whole, and a new group other than water on the metal"], "is_a_saddle": false, "energy_kJ_per_mol": 23.6, "changing_bonds_ang": ["O–In 3.68"]}]}, "starts_in_the_search": 11646, "series": ["MCl₂(H₂O)–OM(OH)₂(H₂O), in which what changes is the element M", "InCl₂(H₂O)–OIn(OH)₂(H₂O) with each etchant"], "structures_ang": {"the separate cluster": ["O -0.999 3.155 0.331", "In 0.206 1.524 0.447", "O 2.016 1.496 1.379", "O 0.513 0.874 -1.607", "O -0.950 -0.185 0.965", "In -0.608 -2.135 0.211", "O -0.025 -1.596 -1.698", "Cl -2.702 -3.293 0.275", "Cl 1.088 -3.208 1.520", "H -0.567 3.906 0.769", "H 2.294 0.572 1.488", "H -0.043 1.347 -2.248", "H -1.247 -0.176 1.890", "H 0.311 -0.142 -1.712", "H 0.716 -2.138 -2.011"], "the reactants' complex": ["O 0.367 2.943 -0.456", "In -0.596 1.434 0.574", "O 0.705 1.763 2.426", "O -1.881 0.904 -1.195", "O 0.618 -0.287 0.058", "In 1.354 -0.420 -1.937", "O 2.332 1.556 -1.419", "Cl 3.412 -1.573 -2.342", "Cl 0.202 0.627 -3.810", "O -3.234 -1.263 1.308", "P -2.380 -2.261 0.413", "O -2.973 -3.624 0.534", "O -0.908 -2.275 1.051", "O -2.248 -1.680 -0.995", "O 0.050 -2.234 -2.082", "O -2.276 1.103 1.709", "O 2.646 -0.057 1.907", "H 0.661 3.641 0.151", "H 1.482 1.147 2.393", "H -1.436 1.050 -2.051", "H -2.074 -0.088 -1.156", "H 1.616 2.194 -1.063", "H 2.756 1.998 -2.172", "H 0.240 1.567 3.257", "H 1.393 -0.307 0.671", "H -0.310 -1.570 0.674", "H -0.877 -2.054 -1.707", "H -0.072 -2.578 -2.982", "H -2.070 1.193 2.652", "H -2.843 -0.329 1.452", "H 3.515 0.253 1.603", "H 2.831 -0.775 2.533"], "saddle 1": ["O -1.624 -2.277 -0.832", "In -1.356 -0.198 -0.897", "O -2.357 -0.295 -2.984", "O 0.670 -0.509 -1.806", "O -0.570 -0.104 1.134", "In 0.895 -1.364 1.996", "O 0.400 -2.948 0.510", "Cl -0.306 -2.463 3.807", "Cl 3.193 -2.162 2.008", "O 3.350 2.931 0.177", "P 1.976 2.093 0.190", "O 1.355 2.350 1.542", "O 1.136 2.772 -0.958", "O 2.259 0.643 -0.134", "O 1.502 0.429 3.230", "O -3.471 0.201 -0.062", "O -1.163 1.852 -1.289", "H -2.447 -2.502 -0.373", "H -2.046 0.399 -3.590", "H 0.902 -1.449 -1.868", "H 1.351 -0.087 -1.177", "H 3.896 2.779 -0.612", "H -0.455 -2.727 -0.047", "H -2.213 -1.136 -3.450", "H -0.363 0.824 1.343", "H 1.112 -3.119 -0.127", "H 1.509 1.246 2.618", "H 2.397 0.350 3.599", "H -3.741 -0.433 0.624", "H -4.167 0.159 -0.740", "H 0.160 2.384 -1.087", "H -1.784 2.359 -0.745"], "intermediate 1": ["O 1.446 -2.281 -1.285", "In 1.430 -0.216 -0.960", "O -0.612 -0.205 -1.892", "O 3.588 0.015 -0.314", "O 0.827 -0.400 1.082", "In -1.052 -1.385 1.640", "O -0.817 -2.756 -0.135", "Cl -3.327 -2.255 2.099", "Cl 0.181 -3.017 3.067", "O -3.621 2.024 -0.098", "P -2.179 1.692 0.572", "O -1.220 2.556 -0.220", "O -2.258 1.993 2.057", "O -1.940 0.175 0.321", "O -1.191 0.081 3.377", "O 1.170 1.975 -0.883", "O 2.304 0.200 -3.010", "H 2.182 -2.698 -0.812", "H -0.752 0.550 -2.485", "H 3.693 0.247 0.625", "H 4.101 0.675 -0.810", "H -4.358 1.563 0.335", "H -1.484 -2.592 -0.821", "H -1.236 -0.064 -1.111", "H 0.853 0.467 1.517", "H 0.091 -2.644 -0.599", "H -1.599 0.916 2.957", "H -0.315 0.340 3.705", "H 1.773 2.403 -0.253", "H 0.213 2.211 -0.584", "H 1.912 0.973 -3.452", "H 2.196 -0.542 -3.630"], "saddle 2": ["O 0.687 -2.131 0.804", "In 1.845 -0.440 0.506", "O 3.847 -0.051 0.562", "O 1.616 0.270 2.657", "O 0.208 0.910 0.037", "In -2.146 -0.085 -0.187", "O -1.562 -1.124 1.698", "Cl -2.713 2.046 0.941", "Cl -4.366 -1.078 -0.395", "O -0.952 1.651 -4.311", "P -0.647 0.902 -2.931", "O -0.011 -0.456 -3.184", "O 0.289 1.866 -2.184", "O -1.980 0.754 -2.168", "O -1.096 -1.843 -1.112", "O 2.125 -0.858 -1.687", "O -0.904 0.894 3.390", "H 1.181 -2.910 1.101", "H 4.106 0.192 1.464", "H 0.706 0.559 2.936", "H 2.214 1.001 2.883", "H -1.371 -0.484 2.429", "H -0.697 -1.607 1.528", "H -1.460 1.120 -4.948", "H 0.114 1.594 0.721", "H 0.318 1.448 -0.986", "H -0.672 -1.522 -1.949", "H -0.353 -2.136 -0.510", "H 1.338 -0.694 -2.292", "H 2.869 -0.362 -2.065", "H -1.398 1.595 2.924", "H -1.133 0.978 4.329"], "the products' complex": ["O -1.565 -0.813 2.168", "In -0.071 -1.884 0.877", "O 1.403 -2.366 -0.772", "O 0.474 -3.354 2.210", "O -1.016 -0.733 -0.729", "In -0.492 2.719 0.306", "O -1.968 1.269 0.669", "Cl 0.507 2.451 2.587", "Cl -1.064 5.060 0.363", "O 2.848 1.776 -2.589", "P 1.773 1.127 -1.578", "O 0.569 0.630 -2.369", "O 2.542 0.030 -0.863", "O 1.358 2.263 -0.611", "O -1.191 2.580 -1.917", "O -1.579 -3.424 0.134", "O 1.468 -0.392 1.518", "H -1.222 -0.617 3.055", "H 1.930 -1.528 -0.945", "H 1.234 -3.048 2.728", "H 2.046 -3.045 -0.511", "H -2.858 1.599 0.474", "H -1.791 0.075 1.737", "H 2.494 2.514 -3.113", "H -0.388 -0.313 -1.389", "H -1.504 0.045 -0.321", "H -0.645 1.820 -2.267", "H -2.119 2.306 -1.994", "H -1.916 -4.021 0.824", "H -2.364 -3.042 -0.295", "H 1.982 -0.124 0.701", "H 1.124 0.440 1.911"]}, "run_times": ["search by a learned potential (OrbMol-v2) plus a model of solvation (32 atoms): 749 s on 32 vCPUs (Intel Xeon).", "convergence of saddles, with the descents to their ends, by B3LYP-D4 in C-PCM water, in PySCF, 8 runs (32 atoms): 944 to 1,983 s each on 16 vCPUs (AMD EPYC).", "relaxation of the lowest candidates by B3LYP-D4 in C-PCM water, in PySCF, 8 runs (32 atoms): 531 to 6,195 s each on 16 vCPUs (AMD EPYC, Intel Xeon).", "search by a learned potential (OrbMol-v2) plus a model of solvation, 8 runs (13 to 32 atoms): 80 to 1,576 s each on 16 vCPUs (AMD EPYC, Intel Xeon).", "vibrations by B3LYP-D4 in C-PCM water, in PySCF, 12 runs (32 atoms): 848 to 1,438 s each on 32 vCPUs (AMD EPYC, Intel Xeon).", "def2-TZVPD single points in PySCF, in four functionals in SMD water, and in ωB97M-V also in C-PCM and a vacuum, 10 runs (32 atoms): 710 to 1,433 s each on 16 vCPUs (AMD EPYC, Intel Xeon).", "relaxation of the lowest candidates by B3LYP-D4 in C-PCM water, in PySCF, 2 runs (13 to 15 atoms): 260 to 337 s each on 8 vCPUs (AMD EPYC).", "vibrations by B3LYP-D4 in C-PCM water, in PySCF, 4 runs (13 to 17 atoms): 212 to 298 s each on 16 vCPUs (AMD EPYC).", "relaxation of the lowest candidates by B3LYP-D4 in C-PCM water, in PySCF, 4 runs (8 to 17 atoms): 66 to 276 s each on 4 vCPUs (AMD EPYC, Intel Xeon).", "def2-TZVPD single points in PySCF, in four functionals in SMD water, and in ωB97M-V also in C-PCM and a vacuum, 6 runs (8 to 17 atoms): 117 to 442 s each on 4 vCPUs (AMD EPYC, Intel Xeon).", "search by a learned potential (OrbMol-v2) plus a model of solvation, 2 runs (8 to 10 atoms): 161 to 211 s each on 4 vCPUs (AMD EPYC).", "vibrations by B3LYP-D4 in C-PCM water, in PySCF, 2 runs (8 to 10 atoms): 79 to 196 s each on 4 vCPUs (AMD EPYC)."]}